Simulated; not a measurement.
{"formula": "SrP3", "space_group": "C2/m", "property": "electric field gradients and quadrupole couplings", "method": {"name": "r²SCAN", "program": "dft", "known_error": "These runs use's own PAW data, which differ from the ground state's."}, "notes": ["The gradients are for atoms at rest. Vzz is the tensor's principal value of largest size. A coupling is the size of eQVzz/h, for the isotope's tabulated quadrupole moment Q (Stone, IAEA, INDC(NDS)-0833, 2021). A site's number counts its element's sites in the structure's order.", "The remaining notes are on the crystal's structure and ground state.", "The measured crystal that matches it was made under high pressure, and may be only metastable at normal pressure."], "caution": "Some of these results are doubtful; see the notes after them.", "values": {"sites": {"Sr": {"Vzz_1e21_V_per_m2": 3.79, "asymmetry": 0.85, "Vzz_axis": "at 61° to its shortest bond (to P)", "isotope": "87Sr", "quadrupole_coupling_size_MHz": 28.0, "highest_NQR_line_MHz": 4.38}, "P1": {"Vzz_1e21_V_per_m2": -9.29, "asymmetry": 0.04}, "P2": {"Vzz_1e21_V_per_m2": -11.8, "asymmetry": 0.75}}}, "structure": {"cell": {"a": 9.2, "b": 7.342, "c": 5.748, "beta": 113.32}, "sites": [["Sr", "4i", 0.1624, 0, 0.3545], ["P", "4i", 0.4874, 0, 0.1884], ["P", "8j", 0.1406, 0.2462, 0.8216]], "relaxed_in": "r²SCAN", "starting_structure": "a measured one from the Crystallography Open Database"}, "ground_state": {"method": "r²SCAN", "program": "dft", "energy_above_hull_meV_per_atom": 0, "magnetic_order": "none"}, "notes_on_the_results": {"notes": ["At P1 and P2, a coarser mesh of k-points may change the gradient by up to a quarter, or by 0.04 × 10²¹ V/m² where it is small.", "Where the asymmetry is near 1, Vzz's sign and axis say little.", "The remaining notes are on the crystal's structure and ground state.", "The ground state's bands, in r²SCAN, touch or overlap only slightly, and that functional can close a real gap."]}, "run_times": {"this_property": ["r²SCAN single point with electric field gradients (8 atoms, 2,304 k-points): 2.2 min on 4 vCPUs (Intel Xeon).", "r²SCAN single point with electric field gradients on a coarser k-mesh as a check (8 atoms, 1,056 k-points): 47 s on 4 vCPUs (Intel Xeon).", "Together these used 12 vCPU-minutes."]}}